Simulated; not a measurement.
{"formula": "Zr3P2", "space_group": "Pnma", "property": "plasma frequency and Fermi velocity", "method": {"name": "r²SCAN", "program": "The DFT code and BoltzTraP2 26.3.1", "known_error": "In our tests on 28 metals, its plasma frequencies missed the measured ones by 13% in the median and were mostly too high, most of all in the magnets Fe and FeSn, at 1.7 and 2.6 times the measured."}, "notes": ["BoltzTraP2 interpolated the bands from 1764 irreducible k-points. The sums over the Fermi surface are at 300 K, without spin–orbit coupling. The plasma frequency is Drude's, unscreened. All electrons are taken to have one mean free path λ, which isn't calculated. Correlations that make electrons heavier are left out."], "values": {"plasma_frequency_eV": 2.19, "rms_fermi_velocity_1e5_m_per_s": 2.67, "resistivity_times_mean_free_path_1e-16_ohm_m2": 30.8, "lowest_plasma_frequency_eV": 1.78, "highest_plasma_frequency_eV": 2.53, "resistivity_times_mean_free_path_along_best_axis_1e-16_ohm_m2": 26.3, "resistivity_times_mean_free_path_along_worst_axis_1e-16_ohm_m2": 39.8}, "structure": {"cell": {"a": 10.288, "b": 3.675, "c": 9.929}, "sites": [["Zr", "4c", 0.0456, 0.25, 0.1271], ["Zr", "4c", 0.2177, 0.25, 0.7986], ["Zr", "4c", 0.3772, 0.25, 0.0651], ["P", "4c", 0.3074, 0.25, 0.5011], ["P", "4c", 0.4758, 0.25, 0.82]], "relaxed_in": "r²SCAN", "starting_structure": "a calculated one from the Open Quantum Materials Database"}, "ground_state": {"method": "r²SCAN", "program": "dft", "energy_above_hull_meV_per_atom": 0, "magnetic_order": "none"}, "notes_on_the_results": {"notes": ["The plasma frequency is 2.53 eV along c, 2.18 along a and 1.78 along b, with a root mean square of 2.19. On their own k-mesh, these sums have 0.48 states per eV and atom at the Fermi level.", "The resistivity times λ is 26.3 × 10⁻¹⁶ Ω m² along c, 29.2 along a and 39.8 along b, with a harmonic mean of 30.8."]}, "run_times": {"this_property": ["r²SCAN single point with band energies, 10 runs (20 atoms, 126 k-points): from 21 s (bands at 50 k-points) to 2.6 min (bands at 882 k-points) on 16 vCPUs (Intel Xeon), summing to 12 min.", "BoltzTraP2, band interpolation and Boltzmann transport, 5 runs (20 atoms, 9 bands): from 3 s (50 irreducible k-points) to 20 s (1,764 irreducible k-points) on 4 vCPUs (Intel Xeon), summing to 34 s.", "Together these used 3.3 vCPU-hours."]}}